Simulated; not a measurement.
{"formula": "CoCu3Ga6", "space_group": "P3m1", "property": "plasma frequency and Fermi velocity", "method": {"name": "r²SCAN", "program": "The DFT code and BoltzTraP2 26.3.1", "known_error": "In our tests on 28 metals, its plasma frequencies missed the measured ones by 13% in the median and were mostly too high, most of all in the magnets Fe and FeSn, at 1.7 and 2.6 times the measured."}, "notes": ["BoltzTraP2 interpolated the bands from 168 irreducible k-points. The sums over the Fermi surface are at 300 K, without spin–orbit coupling. The plasma frequency is Drude's, unscreened. All electrons are taken to have one mean free path λ, which isn't calculated. Correlations that make electrons heavier are left out.", "The remaining notes are on the crystal's structure and ground state.", "r²SCAN puts the magnetic metals Cr, Fe and Co too low in energy beside many of their compounds, so one that has been made can seem unstable, most of all where that element is among its competing phases."], "values": {"plasma_frequency_eV": 5.11, "rms_fermi_velocity_1e5_m_per_s": 7.96, "resistivity_times_mean_free_path_1e-16_ohm_m2": 16.3, "lowest_plasma_frequency_eV": 2.96, "highest_plasma_frequency_eV": 5.9, "resistivity_times_mean_free_path_along_best_axis_1e-16_ohm_m2": 12.5, "resistivity_times_mean_free_path_along_worst_axis_1e-16_ohm_m2": 41.7}, "structure": {"cell": {"a": 4.106, "c": 9.827}, "sites": [["Co", "1a", 0, 0, 0], ["Cu", "1a", 0, 0, 0.4945], ["Cu", "1b", "1/3", "2/3", 0.1391], ["Cu", "1b", "1/3", "2/3", 0.6386], ["Ga", "1a", 0, 0, 0.243], ["Ga", "1a", 0, 0, 0.7567], ["Ga", "1b", "1/3", "2/3", 0.3836], ["Ga", "1b", "1/3", "2/3", 0.89], ["Ga", "1c", "2/3", "1/3", 0.0379], ["Ga", "1c", "2/3", "1/3", 0.5692]], "relaxed_in": "r²SCAN", "starting_structure": "a calculated one, made by putting other elements into a structure from the Materials Project or the Crystallography Open Database and relaxing it with the learned potential PET-OMat"}, "ground_state": {"method": "r²SCAN", "program": "dft", "energy_above_hull_meV_per_atom": 19, "magnetic_order": "none"}, "notes_on_the_results": {"notes": ["The plasma frequency is 5.90 eV in the ab plane and 2.96 along c, with a root mean square of 5.11. On their own k-mesh, these sums have 0.23 states per eV and atom at the Fermi level.", "The resistivity times λ is 12.5 × 10⁻¹⁶ Ω m² in the ab plane and 41.7 along c, with a harmonic mean of 16.3."]}, "run_times": {"this_property": ["r²SCAN single point with band energies (10 atoms, 400 k-points, bands at 68 k-points): 30 s on 4 vCPUs (AMD EPYC).", "r²SCAN single point with band energies, 2 runs (10 atoms, 400 k-points): 15 s (bands at 168 k-points) and 22 s (bands at 320 k-points) on 16 vCPUs (AMD EPYC).", "BoltzTraP2, band interpolation and Boltzmann transport, 2 runs (10 atoms, 7 bands): 10 s (68 irreducible k-points) and 12 s (168 irreducible k-points) on 4 vCPUs (AMD EPYC).", "Together these used 13 vCPU-minutes."]}}